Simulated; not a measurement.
{"formula": "Ba6Nb5S17", "space_group": "P1", "property": "relaxed structure and formation energy", "method": {"name": "r²SCAN+rVV10", "program": "dft", "known_error": "On compounds with a large volume per atom in our tests, it missed measured formation enthalpies by 0.06 eV per atom and volumes by 1.7% on average. Its competing phases and elements may have used any of our builds. Put on one zero, their energies agreed within 0.13 meV per atom in nine of ten, but about one magnetic run in fifty ended in another state."}, "notes": ["The hull is built from a list of measured and predicted phases of these elements, in the same method. Most of those were relaxed by a learned potential and then loosely by DFT, which in a few left the potential's cell as it was.", "In our tests the cohesive energies of 22 transition metals missed by 0.4 eV per atom on average, and a compound carries its elements' errors in proportion.", "A label such as Ba1 counts that element's sites, in the structure's order.", "The formation energy is relative to bcc Ba, bcc Nb and orthorhombic S₈.", "Our list of phases has no other structure of this formula, so none was compared.", "Its gap is called direct or indirect in the zone of the magnetic cell, which is twice as large as the crystal's primitive cell and folds its bands.", "r²SCAN+rVV10 can choose the wrong magnetic order, or give one to a crystal that really has none."], "caution": "Some of these results are doubtful; see the notes after them.", "values": {"formation_energy_eV_per_atom": -1.753, "energy_above_hull_meV_per_atom": 24, "cohesive_energy_eV_per_atom": 5.31, "band_gap_eV": 0.15, "gap_is_direct": false, "least_direct_gap_eV": 0.25, "density_g_per_cm3": 4.43, "volume_Å3_per_atom": 24.55, "magnetic_order": "antiferromagnetic", "kind_of_order_is_decided_in_this_method": false, "net_moment_μB_per_formula_unit": 0.0, "dimensions_of_bonding": 3, "is_polar": true, "nearest_neighbours_Å": {"Nb–S": 2.28, "Ba–S": 3.24}, "neighbours": {"Ba1 and Ba6": "12 S at 3.30 to 3.70 Å [BaS₁₂ anticuboctahedron]", "Ba2 and Ba5": "11 S at 3.26 to 3.65 Å", "Ba3 and Ba4": "11 S at 3.24 to 3.65 Å", "Nb1, Nb2 and Nb5": "6 S at 2.42 to 2.56 Å and 2 Nb at 2.86 to 3.20 Å [NbS₆ octahedron, angles 82 to 95°]", "Nb3": "6 S at 2.28 to 2.87 Å and 1 Nb at 3.20 Å [NbS₆ octahedron, uneven bonds, angles 79 to 101°]", "Nb4": "5 S (1 at 2.29, 2 at 2.30 and 2 at 2.55 Å) and 1 Nb at 2.92 Å", "S1, S2, S3, S4, S7, S9, S11, S13, S14, S16 and S17": "2 Nb at 2.30 to 2.65 Å (69 to 78° apart) and 4 Ba at 3.26 to 3.65 Å", "S5, S8, S10, S12 and S15": "1 Nb at 2.28 to 2.32 Å and 4 Ba at 3.24 to 3.70 Å", "S6": "2 Nb at 2.42 and 2.87 Å (74° apart) and 4 Ba (1 at 3.32, 2 at 3.40 and 1 at 3.49 Å)"}, "shortest_distances_of_other_pairs_Å": {"Ba–Nb": 3.9}, "lowest_mixture_of_other_formulas": [{"formula": "Ba8Nb7S24", "space_group": "P2_1/c", "share_of_atoms": 0.857, "formation_energy_eV_per_atom": -1.746, "structure_is_from": "the Materials Project"}, {"formula": "BaNb3S6", "space_group": "P6_3/mcm", "share_of_atoms": 0.082, "formation_energy_eV_per_atom": -1.616, "structure_is_by_analogy": true}, {"formula": "BaS", "space_group": "Fm-3m", "share_of_atoms": 0.06, "formation_energy_eV_per_atom": -2.448, "structure_is_from": "the Materials Project"}], "energy_above_that_mixture_meV_per_atom": 24}, "structure": {"cell": {"a": 8.772, "b": 8.949, "c": 8.915, "alpha": 83.53, "beta": 82.62, "gamma": 84.69}, "sites": [["Ba", "1a", 0, 0, 0], ["Ba", "1a", 0.1486, 0.8399, 0.5011], ["Ba", "1a", 0.3308, 0.3667, 0.331], ["Ba", "1a", 0.494, 0.175, 0.8656], ["Ba", "1a", 0.6635, 0.6719, 0.6834], ["Ba", "1a", 0.8201, 0.519, 0.178], ["Nb", "1a", 0.0838, 0.4223, 0.7559], ["Nb", "1a", 0.2454, 0.6074, 0.9166], ["Nb", "1a", 0.4342, 0.7804, 0.118], ["Nb", "1a", 0.7703, 0.0938, 0.3866], ["Nb", "1a", 0.9028, 0.2568, 0.5981], ["S", "1a", 0.0051, 0.1944, 0.3319], ["S", "1a", 0.1616, 0.3425, 0.0069], ["S", "1a", 0.1564, 0.6768, 0.1708], ["S", "1a", 0.1719, 0.173, 0.6564], ["S", "1a", 0.3074, 0.0102, 0.1761], ["S", "1a", 0.3367, 0.8517, 0.8208], ["S", "1a", 0.3368, 0.5097, 0.6668], ["S", "1a", 0.494, 0.6827, 0.3541], ["S", "1a", 0.498, 0.5222, 0.0068], ["S", "1a", 0.643, 0.1889, 0.1839], ["S", "1a", 0.642, 0.3196, 0.519], ["S", "1a", 0.6676, 0.8534, 0.0056], ["S", "1a", 0.8039, 0.0047, 0.6632], ["S", "1a", 0.8262, 0.3257, 0.8549], ["S", "1a", 0.8303, 0.8468, 0.3404], ["S", "1a", 0.9847, 0.6752, 0.8395], ["S", "1a", 0.9811, 0.5141, 0.5091]], "relaxed_in": "r²SCAN+rVV10", "before_relaxation": {"source": "a calculated one from the Materials Project", "space_group": "P1", "cell": {"a": 8.854, "b": 9.053, "c": 9.064, "alpha": 83.14, "beta": 82.52, "gamma": 84.93}, "sites": [["Ba", "1a", 0, 0, 0], ["Ba", "1a", 0.1483, 0.8428, 0.5008], ["Ba", "1a", 0.3338, 0.3687, 0.3328], ["Ba", "1a", 0.4964, 0.174, 0.8707], ["Ba", "1a", 0.6676, 0.6721, 0.6884], ["Ba", "1a", 0.8252, 0.5187, 0.1795], ["Nb", "1a", 0.087, 0.4208, 0.759], ["Nb", "1a", 0.2481, 0.6125, 0.9106], ["Nb", "1a", 0.4368, 0.7759, 0.1257], ["Nb", "1a", 0.7765, 0.0961, 0.3877], ["Nb", "1a", 0.9045, 0.2599, 0.5981], ["S", "1a", 0.0109, 0.1967, 0.3359], ["S", "1a", 0.1614, 0.3432, 0.0071], ["S", "1a", 0.1624, 0.6746, 0.1664], ["S", "1a", 0.1706, 0.1746, 0.6593], ["S", "1a", 0.306, 0.005, 0.1711], ["S", "1a", 0.337, 0.8505, 0.8112], ["S", "1a", 0.343, 0.5023, 0.6738], ["S", "1a", 0.4956, 0.6839, 0.3587], ["S", "1a", 0.4972, 0.5267, 0.0099], ["S", "1a", 0.6472, 0.1923, 0.188], ["S", "1a", 0.6476, 0.3202, 0.5178], ["S", "1a", 0.6664, 0.8521, 0.006], ["S", "1a", 0.8057, 0.007, 0.6612], ["S", "1a", 0.828, 0.3238, 0.853], ["S", "1a", 0.8354, 0.851, 0.3409], ["S", "1a", 0.9864, 0.6717, 0.8426], ["S", "1a", 0.9867, 0.5158, 0.5129]]}}, "notes_on_the_results": {"notes": ["DFT reaches this structure both by itself and after a learned potential has taken the relaxation's first steps. No distortion of lower symmetry was looked for, except any that an order of spins or orbitals brings, so the crystal may be unstable against one.", "Its opposed spins lie so far apart that its lead over parallel ones probably comes from another filling of the orbitals, and not from their coupling, so the kind of order isn't decided.", "Through its 11 to 12 S, each Ba shares faces with 7 to 8 Ba and 4 to 5 Nb, edges with 0 to 1 Ba and 0 to 1 Nb, and corners with 5 to 6 Ba and 4 to 5 Nb. Through their 6 S, Nb1, Nb2 and Nb5 each share faces with 6 Ba and 2 Nb, and corners with 6 Ba. Through its 6 S, Nb3 shares faces with 6 Ba and 1 Nb, and corners with 6 Ba. Through its 5 S, Nb4 shares faces with 3 Ba and 1 Nb, edges with 3 Ba, and corners with 5 Ba.", "In r²SCAN+rVV10, a gap as narrow as this crystal's is often half the real one, or less."]}, "run_times": {"relaxation_and_ground_state": ["The learned potential PET-MAD, first guess at the structure, which DFT may not use (28 atoms): 13 s on 4 vCPUs (Intel Xeon).", "r²SCAN+rVV10 single point, 19 runs: from 24 s (28 atoms, 16 k-points, spin-polarised) to 4.0 min (56 atoms, 72 k-points, spin-polarised) on 16 vCPUs (AMD EPYC), summing to 38 min.", "r²SCAN+rVV10 relaxation, 2 runs (28 atoms, spin-polarised): 1.8 min (3×3×3 k-mesh, 7 steps) and 4.5 min (60 k-points, 10 steps) on 16 vCPUs (AMD EPYC).", "r²SCAN+rVV10 single point with band energies, 3 runs (56 atoms, 72 k-points, spin-polarised): from 7.5 min (bands at 33 k-points) to 11 min (bands at 70 k-points) on 16 vCPUs (AMD EPYC), summing to 27 min.", "Together these used 19 vCPU-hours."]}}